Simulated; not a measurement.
{"fragment": "SiH3", "formula": "SiH3", "covered_by": "Cl*, 8 in the cell, or 7.8 a nm²", "face": "Ir(111)", "about": "Part of a network of reactions for the thermal atomic layer deposition of Ir on itself. The slab was cut from the crystal at rev-vdW-DF2's lattice (a = 3.859 Å), and is 11.1 Å thick, with its lowest 67% of atoms held. In rev-vdW-DF2's tests of this slab with Cl, CO and an adatom, a finer k-mesh than the energies' moved an energy of adsorption by up to 0.02 eV (1.0%), a wider cell (where the site was the same) by 0.05 eV (2.3%), and more held layers by 0.06 eV (2.9%), where the percentages are of those energies' mean size.", "method": "Plane-wave PAW DFT in our DFT code. rev-vdW-DF2 made the structures and vibrations, from starts that learned potentials proposed, and r²SCAN+rVV10, optB88-vdW and RPBE are single points on those structures. optB88-vdW is close kin to rev-vdW-DF2, so their agreement shows little. RPBE has no dispersion, so it binds large fragments too weakly, to the slab and to each other. A star marks what is adsorbed. Energies are electronic, with no zero-point energy unless they say so. PET-MAD ran with D3 dispersion. The slab is Ir96, with its lowest 64 atoms held, in a cell of 1.03 nm² by 27.5 Å, with a dipole correction. Its k-mesh is 2×2 shifted for structures and 3×3 shifted for energies, which are extrapolated from a Gaussian smearing of 0.2 eV. Each energy had a search for lower electronic states. rev-vdW-DF2's also tested for a magnet, and the other methods have spin only where it found one. In a bond or a structure the slab's atoms are marked (s) and the layer's (l), and z is from the slab's highest atom under the layer alone. Atoms count as bonded within 1.22 times the sum of their covalent radii plus 0.1 Å, and hollows of different stacking aren't told apart. Wavenumbers are with the slab held still, so by the reduced mass the stretch of a bond to one of its atoms is too low, by up to about half where that atom is much the lighter. The layer is held still too, so the stretch of a heavy atom's bond to one of its light atoms can be several times too low. The layer's copies are spectators, and whatever the equation names is added to them. Every structure has that same count, which stay whole on the slab but are arranged anew, and its energy is taken against the layer alone, as its own search arranged it, which needn't be the lowest way. What is added can squeeze the spectators into the rest of a small cell, which can cost more than on a wide face at this coverage. Only a metal atom that is added, bare or in a complex, may bond to spectators, and not if one of its ligands is their like. Any other bond to one counts as another species, and so as another step. Whether such a layer would form, or last at a process's temperature, isn't tested here.", "the_layer_alone_in_rev-vdW-DF2": {"copies_by_their_bonds": {"Cl to 1 Ir": 4, "Cl to 3 Ir": 4}}, "known_errors": ["Against 9 binding energies of H, O and small molecules on Ru, Rh and Ir, derived from measurements, the mean absolute error was 0.33 eV (29% of the mean size) in rev-vdW-DF2, 0.49 (43%) in r²SCAN+rVV10, 0.33 (29%) in optB88-vdW and 0.29 (25%) in RPBE. In rev-vdW-DF2, all of them were too strong. RPBE's error is mostly that of NH₃ and two alkanes, which it binds too weakly or not at all. In rev-vdW-DF2, 7 differences between them of over 0.2 eV (0.61 on average) were 25% off, and 100% had the right sign. So rev-vdW-DF2 missed our pass mark (0.2 eV and 25%, with differences under 50% off and 85% right in sign). Trends between faces are barely tested. No measured case had a halogen, a precursor or a large ligand, or was on Mo or a compound.", "That check is of clean faces. Among spectators only two values were checked, water's binding among O on Ru and CO's barrier to burning among O on Rh (with 0.44 of a layer, against the measured 0.5), and the mean absolute error was 0.18 eV (20% of the mean size) in rev-vdW-DF2, 0.33 (37%) in r²SCAN+rVV10, 0.18 (21%) in optB88-vdW and 0.27 (30%) in RPBE. These are too few for a pass.", "A lower arrangement may exist. A fragment that is no step's reactant has seldom had such a start.", "Of 161 random states and tops on covered faces, a search twice as long from another seed found one lower by over 0.1 eV for 29 (18%), by 1.12 eV at most, and only a higher one for 25. It found one for 1 of the 2 that had none.", "In 14 random cases with no spin in the narrower cells, VASP's r²SCAN+rVV10 gave the saddles' heights over their two ends within 0.008 eV of this program's on average (1.0% of their mean size), and 0.04 eV at worst."], "search": "The learned potential PET-MAD relaxed 72 starts, and then 48 changes to the lowest. One more had DFT's state on the clean face, held while the spectators settled. Some were set aside, as it bonded to a spectator (23 starts); a spectator rose out of contact with the slab (2 starts); it broke up (1 start). Another learned potential relaxed the lowest again. DFT relaxed 5 of the proposed structures.", "reaction": "SiH4(g) → SiH3* + 0.5 H2(g)", "its_energy_eV": {"covered": {"rev-vdW-DF2": -1.38, "r²SCAN+rVV10": -1.66, "optB88-vdW": -1.21, "RPBE": -0.43, "range": "1.23 eV, 105% of their mean size (0.45 eV without RPBE)", "signs": "agree"}}, "in_rev-vdW-DF2": {"bonded": "Si to 3 Ir; H to 1 Ir (×2)", "bonds_to_the_slab_Å": {"Si1–Ir(s)": [2.3, 2.35, 2.39], "H2–Ir(s)": [1.63], "H4–Ir(s)": [1.64]}, "own_bonds_Å": {"Si1–H3": 1.49, "Si1–H4": 1.86}, "bader_charge_e": 1.2, "bader_charges_e": {"Si1": 2.02, "H2": -0.07, "H3": -0.57, "H4": -0.18}, "work_function_eV": {"the_layer_alone": 6.01, "with_it": 5.83}, "wavenumbers_cm-1": "219 246 394 401 504 530 572 636 772 1933 1998 2179", "to_the_nearest_spectators_Å": ["H2–Cl(l) 2.49", "H4–Cl(l) 2.50", "H4–Cl(l) 2.53"], "structure_Å": "Si1 0.00 0.00 1.67; H2 -1.63 -1.13 1.64; H3 0.02 0.00 3.16; H4 1.51 -1.08 1.58; Ir(s) -1.42 -0.94 0.04; Ir(s) 1.37 -0.94 -0.05; Ir(s) 0.00 1.46 -0.11; Cl(l) -2.37 -3.41 2.32; Cl(l) 1.40 -3.54 2.02; Cl(l) 3.57 0.30 2.03"}, "notes": ["So that value says nothing of the layer's effect, and isn't given."], "doubts": ["Some of these results are doubtful; see the notes after them."], "notes_on_the_results": {"doubts": ["SiH3* is 0.22 eV higher in rev-vdW-DF2 in the lowest pose found with no bond past the usual limit.", "In rev-vdW-DF2 1 of 5 starts of SiH3* didn't stay as they were. The lowest of those became SiH2* + H*, 0.17 eV below the given state, which may be short-lived."]}, "run_times": ["a search for a fragment's layers with the learned potential PET-MAD (112 atoms): 2,053 s on 16 vCPUs (AMD EPYC).", "anneals by molecular dynamics, and relaxations with a learned potential, and not DFT (104 atoms): 101 s on one shared H100.", "relaxations with a learned potential, and not DFT, 2 runs (104 to 108 atoms): 1 s each on one shared H100.", "rev-vdW-DF2 relaxation of a slab in our DFT code, 10 runs (104 to 108 atoms): 65 to 889 s each on 16 vCPUs (AMD EPYC, Intel Xeon).", "rev-vdW-DF2 single point on a slab in our DFT code, with a search for lower electronic states, 3 runs (104 to 108 atoms): 75 to 852 s each on 16 vCPUs (AMD EPYC, Intel Xeon).", "a search for a fragment's poses with the learned potential PET-MAD (100 atoms): 194 s on 16 vCPUs (AMD EPYC).", "a search for a fragment's poses among spectators with the learned potential PET-MAD (108 atoms): 662 s on 16 vCPUs (Intel Xeon).", "a search for spectators' places around a held fragment with the learned potential PET-MAD (108 atoms): 221 s on 16 vCPUs (AMD EPYC).", "r²SCAN+rVV10 single point on a slab in our DFT code, with a search for lower electronic states, 2 runs (104 to 108 atoms): 242 to 515 s each on 16 vCPUs (AMD EPYC, Intel Xeon).", "optB88-vdW single point on a slab in our DFT code, with a search for lower electronic states, 2 runs (104 to 108 atoms): 56 to 95 s each on 16 vCPUs (AMD EPYC).", "RPBE single point on a slab in our DFT code, with a search for lower electronic states, 2 runs (104 to 108 atoms): 60 to 120 s each on 16 vCPUs (AMD EPYC, Intel Xeon).", "rev-vdW-DF2 force constants of an adsorbate by finite differences in our DFT code (108 atoms): 1,780 s on 16 vCPUs (Intel Xeon)."]}